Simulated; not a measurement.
{"formula": "PtGeS", "space_group": "Pca2_1", "property": "orbital make-up of the electronic states", "method": {"name": "r²SCAN, with Löwdin's projections of the states", "program": "our DFT code", "known_error": "In our tests on 61 crystals, our DFT code and VASP agreed within 0.05 eV on a centre and 1 point on a share nine times in ten, but another choice of orbitals often changes a share by 10 to 60% of itself, and typically moves a centre by 0.1 eV, or by 0.3 for an early metal's d and 0.7 for a metal's p."}, "notes": ["Our DFT code projects the states on free atoms' orbitals, made orthogonal by Löwdin's method, and our own script averages over energy, so counts and shares are approximate.", "A shell's centre is the mean energy of the middle 80% of its filled states, over all its element's atoms, and its marks are the means around their 10% and 90% points. Its count includes its share of the bonds, so a formally empty shell has one too.", "Energies are from the valence-band top, and states are counted down to −12 eV, or −17 for Ge 4s, Ge 4p and S 3p. A shell may have gaps between its marks, so its centre is a mean and needn't be a level. Weight in a distant band can pull a mark far out, and the centre too.", "The shares of the highest filled and the lowest empty state are means over any states that are degenerate with them. Those within 0.3 eV can differ, since a flatter band nearby can outweigh that state.", "The rest of the states lies in shells that aren't named, such as most elements' outer s, or in no orbital, as between the atoms. Most metals' empty p shells aren't projected on, so their neighbours' counts and shares take in part of that weight.", "These states are calculated without spin–orbit coupling, which would split Pt 5d."], "values": {"filled_shells": {"Pt 5d": {"electrons_per_atom": 8.7, "centre_eV": -3.52, "lower_mark_eV": -5.9, "upper_mark_eV": -1.8}, "Ge 4s": {"electrons_per_atom": 1.5, "centre_eV": -8.22, "lower_mark_eV": -11.2, "upper_mark_eV": -3.3}, "Ge 4p": {"electrons_per_atom": 2.5, "centre_eV": -3.53, "lower_mark_eV": null, "upper_mark_eV": -0.8}, "S 3p": {"electrons_per_atom": 4.5, "centre_eV": -3.79, "lower_mark_eV": -6.9, "upper_mark_eV": -0.8}}, "shares_within_0.3_eV_of_the_valence_band_top_percent": {"S 3p": 50, "Ge 4p": 26, "Pt 5d": 16, "Ge 4s": 1, "the rest": 6}, "shares_within_0.3_eV_of_the_conduction_band_bottom_percent": {"Pt 5d": 41, "S 3p": 20, "Ge 4s": 19, "Ge 4p": 8, "the rest": 12}, "shares_of_the_highest_filled_state_percent": {"S 3p": 52, "Ge 4p": 30, "Pt 5d": 13, "the rest": 5}, "shares_of_the_lowest_empty_state_percent": {"Pt 5d": 48, "Ge 4s": 20, "S 3p": 12, "Ge 4p": 5, "the rest": 15}}, "structure": {"cell": {"a": 5.896, "b": 5.935, "c": 5.869}, "sites": [["Pt", "4a", 0.0031, 0.2497, 0], ["Ge", "4a", 0.1132, 0.1318, 0.3864], ["S", "4a", 0.1136, 0.637, 0.1109]], "relaxed_in": "r²SCAN", "starting_structure": "a calculated one from the Materials Project"}, "ground_state": {"method": "r²SCAN", "program": "our DFT code", "energy_above_hull_meV_per_atom": 0, "magnetic_order": "none"}, "notes_on_the_results": {"notes": ["Part of Ge 4p lies far down, among the s bands, which pull its lower mark down to −9.1 eV, so that isn't given as a value.", "The remaining notes are on the crystal's structure and ground state.", "At its size, the gap in r²SCAN is typically 20 to 40% too narrow, by our tests, and can be under half the real one."]}, "run_times": {"this_property": ["Our DFT code, r²SCAN single point with density of states (12 atoms, 5×5×5 k-mesh, 10×10×10 k-mesh for the density of states): 46 s on 16 vCPUs (Intel Xeon)."]}}